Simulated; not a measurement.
{"formula": "Y2CuIn3", "space_group": "Cm", "property": "orbital make-up of the electronic states", "method": {"name": "r²SCAN, with Löwdin's projections of the states", "program": "our DFT code", "known_error": "In our tests on 61 crystals, our DFT code and VASP agreed within 0.05 eV on a centre and 1 point on a share nine times in ten, but another choice of orbitals often changes a share by 10 to 60% of itself, and typically moves a centre by 0.1 eV, or by 0.3 for an early metal's d and 0.7 for a metal's p."}, "notes": ["Our DFT code projects the states on free atoms' orbitals, made orthogonal by Löwdin's method, and our own script averages over energy, so counts and shares are approximate.", "A shell's centre is the mean energy of the middle 80% of its filled states, over all its element's atoms, and its marks are the means around their 10% and 90% points. Its count includes its share of the bonds, so a formally empty shell has one too.", "Energies are from the Fermi level, and states are counted down to −12 eV, or −17 for Y 4d, In 5s and In 5p. A shell may have gaps between its marks, so its centre is a mean and needn't be a level. Weight in a distant band can pull a mark far out, and the centre too.", "Densities of states are of both spins, and are converged to about 5%, except beside narrow peaks and in dips. Those at the Fermi level are averaged over about 0.1 eV, so beside a steep edge they take in its tail.", "The rest of the states lies in shells that aren't named, such as most elements' outer s, or in no orbital, as between the atoms. Most metals' empty p shells aren't projected on, so their neighbours' counts and shares take in part of that weight.", "The d shell of Y is wide enough to take in part of the neighbours' states, so its weight in the filled states and at the Fermi level can be too high.", "These states are calculated without spin–orbit coupling, which would split In 5p."], "caution": "The crystal's structure or ground state is in some doubt; see the notes after the results.", "values": {"filled_shells": {"Y 4d": {"electrons_per_atom": 2.1, "centre_eV": -1.97, "lower_mark_eV": -5.9, "upper_mark_eV": -0.2}, "Cu 3d": {"electrons_per_atom": 9.7, "centre_eV": -3.05, "lower_mark_eV": -3.4, "upper_mark_eV": -2.4}, "In 5s": {"electrons_per_atom": 1.1, "centre_eV": -6.07, "lower_mark_eV": -8.2, "upper_mark_eV": -2.4}, "In 5p": {"electrons_per_atom": 2.4, "centre_eV": -2.6, "lower_mark_eV": -6.3, "upper_mark_eV": -0.7}}, "states_at_the_fermi_level_per_eV_per_atom": 0.48, "mean_states_per_eV_per_atom_in_ranges_from_the_fermi_level": {"−1.5 to 0 eV": 0.56, "−0.3 to 0 eV": 0.53, "0 to 0.3 eV": 0.46, "0 to 1.5 eV": 0.46}, "shares_at_the_fermi_level_percent": {"Y 4d": 60, "In 5p": 29, "Cu 3d": 3, "In 5s": 2, "the rest": 6}, "states_at_the_fermi_level_per_eV_per_atom_of_its_element": {"Y 4d": 0.85, "Cu 3d": 0.097, "In 5s": 0.023, "In 5p": 0.27}}, "structure": {"cell": {"a": 10.888, "b": 4.706, "c": 7.361, "beta": 131.69}, "sites": [["Y", "2a", 0, 0, 0], ["Y", "2a", 0.0598, 0, 0.5554], ["Cu", "2a", 0.3512, 0, 0.5378], ["In", "2a", 0.3635, 0, 0.1649], ["In", "2a", 0.6665, 0, 0.9285], ["In", "2a", 0.708, 0, 0.4193]], "relaxed_in": "r²SCAN", "starting_structure": "a calculated one from the Alexandria database"}, "ground_state": {"method": "r²SCAN", "program": "our DFT code", "energy_above_hull_meV_per_atom": 33, "magnetic_order": "ferromagnetic"}, "notes_on_the_results": {"notes": ["Within 1.5 eV of the Fermi level the density of states, per eV and atom and averaged over about 0.1 eV, is highest (0.73) at the lower end of that range. Within 1.5 eV of the Fermi level it is lowest (0.36) at +0.65 eV.", "The remaining notes are on the crystal's structure and ground state.", "Another structure of this formula, one built by analogy with a form of Y₂CuGa₃, in space group P3m1, lies 26 meV per atom below the crystal.", "DFT often gives a metal weak moments that the real one lacks, so this one's may not be real."]}, "run_times": {"this_property": ["Our DFT code, r²SCAN single point with density of states (6 atoms, 9×9×9 k-mesh, 16×16×16 k-mesh for the density of states, spin-polarised): 3.1 min on 16 vCPUs (AMD EPYC)."]}}